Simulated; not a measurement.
{"formula": "Sc2Zn5Ga", "space_group": "Cmcm", "property": "orbital make-up of the electronic states", "method": {"name": "r²SCAN, with Löwdin's projections of the states", "program": "our DFT code", "known_error": "In our tests on 61 crystals, our DFT code and VASP agreed within 0.05 eV on a centre and 1 point on a share nine times in ten, but another choice of orbitals often changes a share by 10 to 60% of itself, and typically moves a centre by 0.1 eV, or by 0.3 for an early metal's d and 0.7 for a metal's p."}, "notes": ["Our DFT code projects the states on free atoms' orbitals, made orthogonal by Löwdin's method, and our own script averages over energy, so counts and shares are approximate.", "A shell's centre is the mean energy of the middle 80% of its filled states, over all its element's atoms, and its marks are the means around their 10% and 90% points. Its count includes its share of the bonds, so a formally empty shell has one too.", "In our tests against measurement (in arXiv:1505.05245 and arXiv:2007.11150), r²SCAN put the d states of Zn and Cd 1.6 to 3.2 eV too high.", "Energies are from the Fermi level, and states are counted down to −17 eV. A shell may have gaps between its marks, so its centre is a mean and needn't be a level. Weight in a distant band can pull a mark far out, and the centre too.", "Densities of states are of both spins, and are converged to about 5%, except beside narrow peaks and in dips. Those at the Fermi level are averaged over about 0.1 eV, so beside a steep edge they take in its tail.", "The rest of the states lies in shells that aren't named, such as most elements' outer s, or in no orbital, as between the atoms. Most metals' empty p shells aren't projected on, so their neighbours' counts and shares take in part of that weight.", "The d shell of Sc is wide enough to take in part of the neighbours' states, so its weight in the filled states and at the Fermi level can be too high."], "structure": {"cell": {"a": 4.068, "b": 15.21, "c": 8.685}, "sites": [["Sc", "4a", 0, 0, 0], ["Sc", "4c", 0, 0.1903, 0.25], ["Zn", "4c", 0, 0.3881, 0.25], ["Zn", "8f", 0, 0.194, 0.6046], ["Zn", "8f", 0, 0.357, 0.5265], ["Ga", "4c", 0, 0.5466, 0.25]], "relaxed_in": "r²SCAN", "starting_structure": "a calculated one from the Alexandria database"}, "values": {"filled_shells": {"Sc 3d": {"electrons_per_atom": 2.1, "centre_eV": -1.55, "lower_mark_eV": -5.7, "upper_mark_eV": -0.2}, "Zn 3d": {"electrons_per_atom": 10.0, "centre_eV": -7.49, "lower_mark_eV": -8.1, "upper_mark_eV": -6.9}, "Ga 4s": {"electrons_per_atom": 1.4, "centre_eV": -6.59, "lower_mark_eV": -8.7, "upper_mark_eV": -2.8}, "Ga 4p": {"electrons_per_atom": 3.2, "centre_eV": -2.33, "lower_mark_eV": -6.0, "upper_mark_eV": -0.5}}, "states_at_the_fermi_level_per_eV_per_atom": 0.48, "mean_states_per_eV_per_atom_in_ranges_from_the_fermi_level": {"−1.5 to 0 eV": 0.52, "−0.3 to 0 eV": 0.59, "0 to 0.3 eV": 0.44, "0 to 1.5 eV": 0.4}, "shares_at_the_fermi_level_percent": {"Sc 3d": 54, "Ga 4p": 13, "Zn 3d": 1, "the rest": 31}, "states_at_the_fermi_level_per_eV_per_atom_of_its_element": {"Sc 3d": 1.04, "Zn 3d": 0.011, "Ga 4s": 0.011, "Ga 4p": 0.48}}, "ground_state": {"method": "r²SCAN", "program": "our DFT code", "energy_above_hull_meV_per_atom": 52, "magnetic_order": "none"}, "notes_on_the_results": {"notes": ["Within 1.5 eV of the Fermi level the density of states, per eV and atom and averaged over about 0.1 eV, is highest (0.63) at −0.25 eV. It stays above half of that from −2.12 to +0.58 eV, which reaches beyond those 1.5 eV. Within 1.5 eV of the Fermi level it is lowest (0.24) at +0.85 eV."]}, "run_times": {"this_property": ["Our DFT code, r²SCAN single point with density of states (16 atoms, 324 k-points, 2,312-point k-mesh for the density of states): 71 s on 16 vCPUs (AMD EPYC)."]}}